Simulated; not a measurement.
{"material": "amorphous HfO₂ on GaAs", "family": "amorphous insulators on silicon, germanium and other cubic channels", "design": {"channel": "GaAs", "host": "Hf", "guest": null, "share": 0.3, "nitrogen": 0}, "what": "one periodic stack of amorphous HfO₂ and GaAs(001), with two interfaces", "formula": "Ga48Hf42As40O96", "method": "A stack is periodic, with two abrupt interfaces on GaAs(001), and has no native oxide, interlayer, hydrogen or fixed charge. Both of the channel's faces end in Ga. The insulator has just enough extra anions to take the electrons of the faces' cut bonds. The insulator was melted and quenched between the faces by the learned potential PET-MAD, with every mass set to 25 u, under restraints that keep the channel whole, its back bonds free of anions, the anions apart and the film unpolarised. Then r²SCAN relaxed it for up to about eight steps at one k-point, with the channel's inner planes held, and lined up the two sides by the potentials at their atoms. The insulator's edges are medians over 6 cells of the glass alone, which PET-MAD quenched and r²SCAN relaxed. They are from PBE0 with 1/ε∞ of exact exchange, in one snapshot of PET-MAD's zero-point and 300 K vibrations. The channel's edges are HSE06's at r²SCAN's lattice, with the valence edge raised as spin–orbit coupling raises r²SCAN's. The code is our DFT code, but for the channel's lattice and spin–orbit shift and the glass's ε∞, which are VASP's.", "check_against_measurements": {"summary": "This method failed its check, against internal photoemission from one group on 12 channels and photoemission from seven groups on silicon. Between channels, a change in the insulator's conduction edge over the channel's valence edge was 0.68 eV off (root mean square), where 0.5 was allowed and predicting no change gives 0.70. A change of insulator was 0.69 eV off for electrons, against 0.64, and 0.87 for holes, against 0.92. Without silica, both were about twice as far off as predicting no change. Against internal photoemission, the conduction edges of insulators other than silica lay 0.5 eV too low on silicon, on average, and 0.5 eV too high on germanium. Barriers for holes were 0.7 eV too high on average, and Al₂O₃'s and HfO₂'s on silicon 0.9 to 2.3 eV too high. Nine of the alloy channels weren't compared, SiGe among them. The channel's gap, which the barrier for electrons subtracts, is unchecked, as are the density, the permittivity and the bonds.", "properties": {}}, "caveats": ["The potential feels no long-range field, and it sets where the ions near the interface end up, and so the interface's dipole. Melting eight pairs again in r²SCAN moved their mean barriers by up to 0.7 eV, and the standard errors leave that out.", "A stack has a gap if r²SCAN gives it over 0.3 eV at its one k-point. The others are averaged in, and the mean is unsound if they are the majority.", "By our own rule, a cell is partly crystallised if its cations' strongest Bragg peak is over half a perfect crystal's. Glassy ones have 0.15 to 0.4 of it, and some lie between.", "The hybrid's gaps of these glasses can miss those of real films by about 2 eV either way. Silica's is 9.9 eV against a measured 8.9 (Afanas'ev and Stesmans, 2000)."], "this_stack": {"electron_barrier_ev": 2.115, "hole_barrier_ev": 2.886, "r2scan_gap_at_one_k_point_ev": 1.848}, "mean_of_all_stacks": {"electron_barrier_ev": 2.2, "hole_barrier_ev": 2.8, "percent_with_a_gap": 100.0}, "partly_crystallised": false, "strongest_bragg_peak_of_the_cations": 0.399, "mean_atom_of_the_channel_faces": {"bonds_to_insulator_anions": 2.062, "bonds_to_insulator_cations": 0.0, "bonds_along_the_face": 0.0, "share_with_under_four_bonds": 0.0}, "largest_force_left_ev_angstrom": 0.095, "quench_ps": 13.8, "structure_from_learned_potential": {"lattice_angstrom": [[11.336, 0.0, 0.0], [0.0, 11.336, 0.0], [0.0, 0.0, 30.547]], "sites_fractional": [["Ga", 0.0269, 0.0299, 0.4683], ["Ga", 0.242, 0.2489, 0.4535], ["Ga", 0.0122, 0.5311, 0.4648], ["Ga", 0.2506, 0.7594, 0.4636], ["Ga", 0.4821, 0.9837, 0.4594], ["Ga", 0.7614, 0.2391, 0.4759], ["Ga", 0.5226, 0.5281, 0.4691], ["Ga", 0.7274, 0.7551, 0.4643], ["As", 0.1153, 0.3856, 0.4169], ["As", 0.3825, 0.1306, 0.4147], ["As", 0.1216, 0.8821, 0.4196], ["As", 0.3783, 0.6267, 0.42], ["As", 0.625, 0.3682, 0.4261], ["As", 0.8767, 0.1264, 0.422], ["As", 0.6208, 0.878, 0.4134], ["As", 0.8676, 0.6342, 0.4207], ["Ga", 0.9969, 0.2508, 0.3717], ["Ga", 0.2498, 0.0014, 0.3717], ["Ga", 0.9987, 0.753, 0.373], ["Ga", 0.2532, 0.503, 0.3722], ["Ga", 0.5077, 0.2583, 0.3716], ["Ga", 0.7539, 0.003, 0.3717], ["Ga", 0.497, 0.7475, 0.3703], ["Ga", 0.7475, 0.4962, 0.3751], ["As", 0.125, 0.125, 0.3247], ["As", 0.375, 0.375, 0.3247], ["As", 0.125, 0.625, 0.3247], ["As", 0.375, 0.875, 0.3247], ["As", 0.625, 0.125, 0.3247], ["As", 0.875, 0.375, 0.3247], ["As", 0.625, 0.625, 0.3247], ["As", 0.875, 0.875, 0.3247], ["Ga", 0.0, 0.0, 0.2783], ["Ga", 0.25, 0.25, 0.2783], ["Ga", 0.0, 0.5, 0.2783], ["Ga", 0.25, 0.75, 0.2783], ["Ga", 0.5, 0.0, 0.2783], ["Ga", 0.75, 0.25, 0.2783], ["Ga", 0.5, 0.5, 0.2783], ["Ga", 0.75, 0.75, 0.2783], ["As", 0.125, 0.375, 0.2319], ["As", 0.375, 0.125, 0.2319], ["As", 0.125, 0.875, 0.2319], ["As", 0.375, 0.625, 0.2319], ["As", 0.625, 0.375, 0.2319], ["As", 0.875, 0.125, 0.2319], ["As", 0.625, 0.875, 0.2319], ["As", 0.875, 0.625, 0.2319], ["Ga", 0.0, 0.25, 0.1856], ["Ga", 0.25, 0.0, 0.1856], ["Ga", 0.0, 0.75, 0.1856], ["Ga", 0.25, 0.5, 0.1856], ["Ga", 0.5, 0.25, 0.1856], ["Ga", 0.75, 0.0, 0.1856], ["Ga", 0.5, 0.75, 0.1856], ["Ga", 0.75, 0.5, 0.1856], ["As", 0.125, 0.125, 0.1392], ["As", 0.375, 0.375, 0.1392], ["As", 0.125, 0.625, 0.1392], ["As", 0.375, 0.875, 0.1392], ["As", 0.625, 0.125, 0.1392], ["As", 0.875, 0.375, 0.1392], ["As", 0.625, 0.625, 0.1392], ["As", 0.875, 0.875, 0.1392], ["Ga", 0.0034, 0.9976, 0.0938], ["Ga", 0.2545, 0.2467, 0.0921], ["Ga", 0.0046, 0.4943, 0.0915], ["Ga", 0.2623, 0.7386, 0.0935], ["Ga", 0.5029, 0.9959, 0.0933], ["Ga", 0.7578, 0.2452, 0.0919], ["Ga", 0.5027, 0.5003, 0.0915], ["Ga", 0.7504, 0.7486, 0.0912], ["As", 0.1383, 0.372, 0.044], ["As", 0.38, 0.1186, 0.0456], ["As", 0.1352, 0.868, 0.0516], ["As", 0.3858, 0.6231, 0.0419], ["As", 0.6302, 0.3726, 0.046], ["As", 0.8856, 0.117, 0.0449], ["As", 0.6218, 0.8723, 0.0453], ["As", 0.8784, 0.6209, 0.0444], ["Ga", 0.0004, 0.2569, 0.0004], ["Ga", 0.2657, 0.9722, 0.0036], ["Ga", 0.0411, 0.721, 0.0077], ["Ga", 0.2606, 0.4978, 0.9948], ["Ga", 0.5333, 0.2199, 0.0036], ["Ga", 0.7475, 0.9986, 0.0015], ["Ga", 0.4889, 0.769, 0.9927], ["Ga", 0.7696, 0.4776, 0.9989], ["O", 0.4005, 0.6507, 0.7998], ["O", 0.0456, 0.1625, 0.8391], ["Hf", 0.2579, 0.5586, 0.8246], ["O", 0.9229, 0.5174, 0.6139], ["O", 0.7863, 0.2041, 0.8094], ["Hf", 0.2604, 0.7144, 0.7268], ["O", 0.521, 0.0141, 0.5182], ["O", 0.4595, 0.974, 0.8055], ["O", 0.2666, 0.2999, 0.5111], ["O", 0.4654, 0.5092, 0.5267], ["Hf", 0.1226, 0.6479, 0.5459], ["Hf", 0.1167, 0.1183, 0.9016], ["Hf", 0.151, 0.438, 0.7151], ["O", 0.5269, 0.6125, 0.6181], ["O", 0.8144, 0.2932, 0.712], ["Hf", 0.6335, 0.1652, 0.9126], ["O", 0.5075, 0.4194, 0.6956], ["Hf", 0.5917, 0.9373, 0.8458], ["Hf", 0.8932, 0.6973, 0.625], ["Hf", 0.5693, 0.4073, 0.6256], ["O", 0.0125, 0.2765, 0.545], ["Hf", 0.8771, 0.0622, 0.8384], ["O", 0.8833, 0.3648, 0.9854], ["Hf", 0.3293, 0.6026, 0.6306], ["Hf", 0.4464, 0.2493, 0.7046], ["Hf", 0.4433, 0.1324, 0.6027], ["O", 0.0304, 0.5018, 0.9153], ["Hf", 0.7557, 0.1444, 0.7449], ["O", 0.7668, 0.4209, 0.7821], ["O", 0.8168, 0.3718, 0.5005], ["O", 0.8386, 0.6334, 0.6838], ["O", 0.5596, 0.2831, 0.8672], ["O", 0.255, 0.64, 0.8807], ["Hf", 0.5361, 0.9512, 0.7443], ["O", 0.6338, 0.6398, 0.4926], ["O", 0.234, 0.7806, 0.5272], ["O", 0.8903, 0.8875, 0.834], ["O", 0.5756, 0.0079, 0.6094], ["Hf", 0.3535, 0.3942, 0.5563], ["O", 0.2404, 0.5415, 0.5732], ["O", 0.3171, 0.4254, 0.9463], ["O", 0.2113, 0.9843, 0.8656], ["O", 0.39, 0.4377, 0.6211], ["Hf", 0.2932, 0.8965, 0.8154], ["O", 0.8829, 0.4178, 0.852], ["O", 0.0097, 0.043, 0.5291], ["Hf", 0.9916, 0.9435, 0.7065], ["Hf", 0.3845, 0.3269, 0.8995], ["Hf", 0.5031, 0.8008, 0.6417], ["O", 0.806, 0.9145, 0.9575], ["O", 0.8032, 0.0047, 0.5952], ["O", 0.1614, 0.1232, 0.4789], ["O", 0.5658, 0.6941, 0.949], ["O", 0.1611, 0.8553, 0.701], ["Hf", 0.7747, 0.7176, 0.733], ["Hf", 0.8942, 0.4037, 0.6652], ["O", 0.9755, 0.48, 0.7215], ["Hf", 0.1125, 0.6494, 0.9155], ["O", 0.9628, 0.0283, 0.8976], ["Hf", 0.9059, 0.1379, 0.5721], ["O", 0.3934, 0.8543, 0.869], ["O", 0.1709, 0.7741, 0.79], ["O", 0.759, 0.1321, 0.5259], ["Hf", 0.1691, 0.2059, 0.6495], ["O", 0.6644, 0.8184, 0.6743], ["O", 0.6492, 0.5858, 0.7463], ["O", 0.5133, 0.036, 0.8964], ["O", 0.068, 0.3443, 0.6625], ["O", 0.3998, 0.6943, 0.6841], ["O", 0.4389, 0.9246, 0.6799], ["O", 0.0428, 0.7656, 0.8723], ["O", 0.8581, 0.2867, 0.6083], ["O", 0.6303, 0.5265, 0.8484], ["O", 0.5023, 0.2588, 0.9465], ["O", 0.6151, 0.7614, 0.8529], ["O", 0.0672, 0.1184, 0.6066], ["O", 0.7547, 0.4962, 0.9375], ["O", 0.8662, 0.6383, 0.785], ["O", 0.1993, 0.5849, 0.6751], ["Hf", 0.2861, 0.9973, 0.7105], ["O", 0.7619, 0.7095, 0.5847], ["O", 0.1333, 0.6374, 0.4779], ["Hf", 0.67, 0.6331, 0.9038], ["O", 0.3229, 0.4115, 0.8461], ["O", 0.6747, 0.0111, 0.7868], ["O", 0.1198, 0.0916, 0.7024], ["O", 0.8574, 0.0605, 0.6926], ["O", 0.199, 0.0253, 0.9516], ["O", 0.4906, 0.2823, 0.5707], ["O", 0.2167, 0.0334, 0.7763], ["Hf", 0.6744, 0.9721, 0.5462], ["O", 0.9423, 0.0708, 0.7683], ["Hf", 0.378, 0.8756, 0.547], ["O", 0.0839, 0.337, 0.7705], ["Hf", 0.7392, 0.9723, 0.6557], ["O", 0.1598, 0.6241, 0.9808], ["O", 0.3834, 0.8652, 0.4799], ["O", 0.3804, 0.8852, 0.9694], ["Hf", 0.9069, 0.8567, 0.9105], ["O", 0.6406, 0.0518, 0.7035], ["O", 0.021, 0.781, 0.9526], ["Hf", 0.9421, 0.4686, 0.7902], ["O", 0.4176, 0.0971, 0.7374], ["O", 0.7779, 0.2629, 0.8976], ["O", 0.6888, 0.4677, 0.5752], ["O", 0.3467, 0.7724, 0.6047], ["O", 0.293, 0.1798, 0.8976], ["O", 0.8987, 0.8617, 0.659], ["O", 0.9877, 0.5304, 0.5264], ["Hf", 0.571, 0.6509, 0.8024], ["Hf", 0.715, 0.3505, 0.8401], ["Hf", 0.0923, 0.1597, 0.7766], ["Hf", 0.6225, 0.631, 0.5605], ["O", 0.5364, 0.2348, 0.6486], ["O", 0.0377, 0.7307, 0.5915], ["O", 0.7248, 0.0347, 0.8743], ["O", 0.7149, 0.4401, 0.662], ["O", 0.619, 0.7961, 0.7644], ["O", 0.815, 0.7134, 0.8981], ["O", 0.3314, 0.1198, 0.6579], ["O", 0.5988, 0.2577, 0.7462], ["O", 0.7519, 0.863, 0.5076], ["O", 0.926, 0.8271, 0.7479], ["Hf", 0.6688, 0.4135, 0.7254], ["O", 0.3179, 0.0354, 0.566], ["O", 0.3564, 0.8578, 0.7497], ["O", 0.0676, 0.5715, 0.8185], ["O", 0.6538, 0.1204, 0.9779], ["O", 0.2564, 0.2547, 0.5931], ["O", 0.0313, 0.247, 0.9381], ["O", 0.2312, 0.5529, 0.7556], ["Hf", 0.1559, 0.1675, 0.5446], ["Hf", 0.8764, 0.4137, 0.5583], ["Hf", 0.9964, 0.7506, 0.8097], ["O", 0.5457, 0.8101, 0.5675], ["Hf", 0.9077, 0.3835, 0.9187], ["Hf", 0.3499, 0.9782, 0.9104], ["O", 0.271, 0.3058, 0.7041]]}, "structure_after_r2scan": {"lattice_angstrom": [[11.336, 0.0, 0.0], [0.0, 11.336, 0.0], [0.0, 0.0, 30.547]], "sites_fractional": [["Ga", 0.0168, 0.0231, 0.4666], ["Ga", 0.2339, 0.2435, 0.4536], ["Ga", 0.0107, 0.5265, 0.4639], ["Ga", 0.2467, 0.7568, 0.4634], ["Ga", 0.4748, 0.9795, 0.4562], ["Ga", 0.7532, 0.2358, 0.475], ["Ga", 0.5182, 0.5225, 0.4667], ["Ga", 0.7228, 0.7493, 0.4628], ["As", 0.1137, 0.3832, 0.4161], ["As", 0.376, 0.129, 0.4139], ["As", 0.1174, 0.8781, 0.419], ["As", 0.3752, 0.625, 0.4192], ["As", 0.6204, 0.364, 0.425], ["As", 0.8719, 0.1257, 0.4209], ["As", 0.6178, 0.8749, 0.4123], ["As", 0.8656, 0.6304, 0.4202], ["Ga", 0.9949, 0.2483, 0.3714], ["Ga", 0.2454, 0.9981, 0.3713], ["Ga", 0.9965, 0.7497, 0.3725], ["Ga", 0.2516, 0.5014, 0.3717], ["Ga", 0.5039, 0.2551, 0.3709], ["Ga", 0.7516, 0.0011, 0.3713], ["Ga", 0.4944, 0.7448, 0.3696], ["Ga", 0.7451, 0.4934, 0.3749], ["As", 0.125, 0.125, 0.3247], ["As", 0.375, 0.375, 0.3247], ["As", 0.125, 0.625, 0.3247], ["As", 0.375, 0.875, 0.3247], ["As", 0.625, 0.125, 0.3247], ["As", 0.875, 0.375, 0.3247], ["As", 0.625, 0.625, 0.3247], ["As", 0.875, 0.875, 0.3247], ["Ga", 0.0, 0.0, 0.2783], ["Ga", 0.25, 0.25, 0.2783], ["Ga", 0.0, 0.5, 0.2783], ["Ga", 0.25, 0.75, 0.2783], ["Ga", 0.5, 0.0, 0.2783], ["Ga", 0.75, 0.25, 0.2783], ["Ga", 0.5, 0.5, 0.2783], ["Ga", 0.75, 0.75, 0.2783], ["As", 0.125, 0.375, 0.2319], ["As", 0.375, 0.125, 0.2319], ["As", 0.125, 0.875, 0.2319], ["As", 0.375, 0.625, 0.2319], ["As", 0.625, 0.375, 0.2319], ["As", 0.875, 0.125, 0.2319], ["As", 0.625, 0.875, 0.2319], ["As", 0.875, 0.625, 0.2319], ["Ga", 0.0, 0.25, 0.1856], ["Ga", 0.25, 0.0, 0.1856], ["Ga", 0.0, 0.75, 0.1856], ["Ga", 0.25, 0.5, 0.1856], ["Ga", 0.5, 0.25, 0.1856], ["Ga", 0.75, 0.0, 0.1856], ["Ga", 0.5, 0.75, 0.1856], ["Ga", 0.75, 0.5, 0.1856], ["As", 0.125, 0.125, 0.1392], ["As", 0.375, 0.375, 0.1392], ["As", 0.125, 0.625, 0.1392], ["As", 0.375, 0.875, 0.1392], ["As", 0.625, 0.125, 0.1392], ["As", 0.875, 0.375, 0.1392], ["As", 0.625, 0.625, 0.1392], ["As", 0.875, 0.875, 0.1392], ["Ga", 0.0009, 0.0, 0.0939], ["Ga", 0.2522, 0.2488, 0.0922], ["Ga", 0.0019, 0.4966, 0.0913], ["Ga", 0.2605, 0.7404, 0.0935], ["Ga", 0.5012, 0.9971, 0.0932], ["Ga", 0.7556, 0.2479, 0.0919], ["Ga", 0.5011, 0.5018, 0.0917], ["Ga", 0.7487, 0.7502, 0.0912], ["As", 0.1353, 0.3746, 0.0438], ["As", 0.3771, 0.1207, 0.0457], ["As", 0.1319, 0.8701, 0.0521], ["As", 0.3842, 0.6255, 0.042], ["As", 0.6279, 0.3754, 0.0458], ["As", 0.8831, 0.1209, 0.0449], ["As", 0.619, 0.8731, 0.0451], ["As", 0.8754, 0.6234, 0.0439], ["Ga", 0.9948, 0.2632, 0.0004], ["Ga", 0.261, 0.9755, 0.0044], ["Ga", 0.0386, 0.7239, 0.0079], ["Ga", 0.2577, 0.5007, 0.9953], ["Ga", 0.5297, 0.2227, 0.004], ["Ga", 0.7444, 0.0022, 0.0024], ["Ga", 0.4846, 0.772, 0.9923], ["Ga", 0.7645, 0.4822, 0.9979], ["O", 0.3872, 0.6489, 0.7946], ["O", 0.0409, 0.1661, 0.8406], ["Hf", 0.2466, 0.5564, 0.8236], ["O", 0.9094, 0.5072, 0.6135], ["O", 0.7705, 0.2008, 0.8109], ["Hf", 0.2637, 0.7058, 0.7281], ["O", 0.5137, 0.0143, 0.5142], ["O", 0.449, 0.9758, 0.8067], ["O", 0.2524, 0.2933, 0.5117], ["O", 0.4554, 0.503, 0.5235], ["Hf", 0.1179, 0.6464, 0.5448], ["Hf", 0.1099, 0.1215, 0.9028], ["Hf", 0.1413, 0.4342, 0.7122], ["O", 0.5176, 0.6102, 0.6153], ["O", 0.8054, 0.2826, 0.7113], ["Hf", 0.6281, 0.1677, 0.9132], ["O", 0.4983, 0.4138, 0.6947], ["Hf", 0.5789, 0.9387, 0.8481], ["Hf", 0.8826, 0.685, 0.6228], ["Hf", 0.56, 0.4, 0.6232], ["O", 0.9938, 0.2661, 0.543], ["Hf", 0.8698, 0.0647, 0.8407], ["O", 0.8779, 0.3699, 0.9851], ["Hf", 0.3269, 0.601, 0.6292], ["Hf", 0.4372, 0.2459, 0.7036], ["Hf", 0.4131, 0.1331, 0.5999], ["O", 0.025, 0.5045, 0.9144], ["Hf", 0.7509, 0.1377, 0.7464], ["O", 0.7616, 0.4134, 0.7806], ["O", 0.8033, 0.3712, 0.4997], ["O", 0.8276, 0.6366, 0.6833], ["O", 0.5532, 0.2859, 0.8681], ["O", 0.2483, 0.6444, 0.8783], ["Hf", 0.527, 0.9509, 0.7461], ["O", 0.6309, 0.6308, 0.4899], ["O", 0.2308, 0.7779, 0.527], ["O", 0.8893, 0.8917, 0.8342], ["O", 0.5073, 0.9795, 0.6013], ["Hf", 0.3435, 0.3927, 0.5544], ["O", 0.2355, 0.5417, 0.5722], ["O", 0.311, 0.4317, 0.9453], ["O", 0.2043, 0.9869, 0.8666], ["O", 0.3822, 0.4341, 0.6193], ["Hf", 0.284, 0.8961, 0.8169], ["O", 0.8756, 0.419, 0.8511], ["O", 0.9996, 0.033, 0.5281], ["Hf", 0.993, 0.9282, 0.7043], ["Hf", 0.3797, 0.3291, 0.9], ["Hf", 0.4933, 0.8092, 0.6402], ["O", 0.8046, 0.9145, 0.9598], ["O", 0.7658, 0.0098, 0.5961], ["O", 0.148, 0.1196, 0.4772], ["O", 0.5585, 0.697, 0.9478], ["O", 0.1601, 0.8446, 0.7014], ["Hf", 0.7665, 0.7107, 0.7341], ["Hf", 0.8833, 0.386, 0.6628], ["O", 0.9648, 0.4734, 0.719], ["Hf", 0.1099, 0.6502, 0.9159], ["O", 0.9571, 0.0302, 0.8994], ["Hf", 0.8905, 0.128, 0.5691], ["O", 0.3887, 0.8585, 0.8706], ["O", 0.1625, 0.7718, 0.7915], ["O", 0.7521, 0.1262, 0.5233], ["Hf", 0.1548, 0.1947, 0.649], ["O", 0.6602, 0.814, 0.6676], ["O", 0.6409, 0.5782, 0.747], ["O", 0.5039, 0.0423, 0.8974], ["O", 0.0587, 0.3367, 0.6606], ["O", 0.3944, 0.6942, 0.6829], ["O", 0.4365, 0.9212, 0.6836], ["O", 0.0314, 0.7597, 0.8728], ["O", 0.8478, 0.2762, 0.6074], ["O", 0.6208, 0.5277, 0.8463], ["O", 0.4985, 0.265, 0.9473], ["O", 0.6016, 0.7613, 0.8505], ["O", 0.0533, 0.1107, 0.6056], ["O", 0.7488, 0.5, 0.936], ["O", 0.8587, 0.6346, 0.785], ["O", 0.1973, 0.5785, 0.6743], ["Hf", 0.2784, 0.992, 0.7115], ["O", 0.7572, 0.6983, 0.5805], ["O", 0.1286, 0.6353, 0.4769], ["Hf", 0.6598, 0.6352, 0.9021], ["O", 0.3165, 0.4128, 0.846], ["O", 0.6636, 0.0064, 0.7889], ["O", 0.1097, 0.0817, 0.7022], ["O", 0.86, 0.0494, 0.6962], ["O", 0.191, 0.0271, 0.9527], ["O", 0.4776, 0.2796, 0.5685], ["O", 0.206, 0.0294, 0.7769], ["Hf", 0.6566, 0.9557, 0.5437], ["O", 0.9299, 0.0771, 0.7724], ["Hf", 0.3746, 0.8784, 0.5458], ["O", 0.0736, 0.3339, 0.7694], ["Hf", 0.7465, 0.9637, 0.6582], ["O", 0.1567, 0.6268, 0.9813], ["O", 0.3763, 0.864, 0.4785], ["O", 0.3756, 0.8892, 0.9704], ["Hf", 0.9013, 0.8583, 0.9114], ["O", 0.6407, 0.0412, 0.7043], ["O", 0.0176, 0.7821, 0.9526], ["Hf", 0.935, 0.4652, 0.7886], ["O", 0.4078, 0.0955, 0.7371], ["O", 0.7737, 0.2631, 0.8973], ["O", 0.6751, 0.4581, 0.5743], ["O", 0.3441, 0.7723, 0.6026], ["O", 0.287, 0.1828, 0.8993], ["O", 0.9004, 0.8578, 0.6553], ["O", 0.9869, 0.5218, 0.5257], ["Hf", 0.5588, 0.6502, 0.8007], ["Hf", 0.7085, 0.3516, 0.8399], ["Hf", 0.0824, 0.158, 0.7778], ["Hf", 0.6133, 0.6226, 0.558], ["O", 0.5189, 0.2247, 0.6463], ["O", 0.0292, 0.7214, 0.5911], ["O", 0.7168, 0.0318, 0.8763], ["O", 0.7056, 0.4307, 0.6612], ["O", 0.6106, 0.7915, 0.7607], ["O", 0.8, 0.7224, 0.8973], ["O", 0.314, 0.1043, 0.6565], ["O", 0.5905, 0.2517, 0.7447], ["O", 0.7491, 0.8613, 0.505], ["O", 0.9183, 0.8234, 0.7471], ["Hf", 0.6601, 0.4073, 0.7244], ["O", 0.2934, 0.0377, 0.5588], ["O", 0.3497, 0.8559, 0.7518], ["O", 0.0593, 0.5682, 0.8176], ["O", 0.649, 0.1229, 0.9783], ["O", 0.2469, 0.2461, 0.5935], ["O", 0.0248, 0.2517, 0.9381], ["O", 0.2189, 0.5457, 0.755], ["Hf", 0.1468, 0.1545, 0.5434], ["Hf", 0.8739, 0.4044, 0.556], ["Hf", 0.9888, 0.7483, 0.8101], ["O", 0.545, 0.8, 0.5575], ["Hf", 0.9016, 0.3867, 0.918], ["Hf", 0.342, 0.983, 0.9117], ["O", 0.2604, 0.2992, 0.7022]]}, "definitions": "The barrier for holes is the channel's valence edge less the insulator's, and that for electrons is the insulator's conduction edge less the channel's. By our own rule, the glass's valence edge passes over one filled level for every 20 anions, which in oxides usually puts it 0.2 to 0.7 eV under the highest, and with nitrogen can put it further. Its conduction edge passes over up to as many empty levels that are spread over fewer than ten atoms.", "run_times": ["r²SCAN and HSE06 on the channel's crystal in our DFT code (8 atoms): 46 s on 16 vCPUs (Intel Xeon).", "melt, quench and vibrations of the glass with PET-MAD, 6 runs (99 atoms): 858 to 1,550 s each on 4 vCPUs (AMD EPYC, Intel Xeon).", "r²SCAN relaxation of the glass in our DFT code, 6 runs (99 atoms): 121 to 575 s each on 16 vCPUs (AMD EPYC, Intel Xeon).", "levels of the glass in our DFT code, once with HSE06 and twice with dielectric-dependent PBE0, 6 runs (99 atoms): 457 to 883 s each on 16 vCPUs (AMD EPYC, Intel Xeon).", "melt and quench of the insulator on the channel with PET-MAD, 10 runs (226 atoms): 659 to 2,168 s each on 16 vCPUs (AMD EPYC, Intel Xeon).", "r²SCAN relaxation of the stack in our DFT code, 10 runs (226 atoms): 254 to 766 s each on 16 vCPUs (AMD EPYC, Intel Xeon)."]}